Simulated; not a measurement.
{"formula": "SrAg2GaS4", "space_group": "I-42m", "property": "relaxed structure and formation energy", "method": {"name": "r²SCAN", "program": "dft", "known_error": "On compounds other than oxides and halides in our tests, it missed measured formation enthalpies by 0.06 eV per atom and volumes by 1.6% on average. Its competing phases and elements may have used any of our builds. Put on one zero, their energies agreed within 0.13 meV per atom in nine of ten, but about one magnetic run in fifty ended in another state."}, "notes": ["A learned potential took the relaxation's first steps, and DFT finished it. No distortion of lower symmetry was looked for, except any that an order of spins or orbitals brings, so the crystal may be unstable against one.", "The hull is built from a list of measured and predicted phases of these elements, in the same method. Most of those were relaxed by a learned potential and then loosely by DFT, which in a few left the potential's cell as it was.", "In our tests the cohesive energies of 22 transition metals missed by 0.4 eV per atom on average, and a compound carries its elements' errors in proportion.", "The states at the Fermi level are averaged over about 0.1 eV.", "Our list of phases has no other structure of this formula, so none was compared."], "values": {"formation_energy_eV_per_atom": -0.949, "energy_above_hull_meV_per_atom": 11, "cohesive_energy_eV_per_atom": 3.72, "band_gap_eV": 0.0, "states_at_fermi_level_per_eV_per_atom": 0.42, "unenhanced_sommerfeld_coefficient_mJ_per_K2_per_mol_of_atoms": 1.0, "density_g_per_cm3": 4.78, "volume_Å3_per_atom": 21.76, "magnetic_order": "none", "dimensions_of_bonding": 3, "is_polar": false, "nearest_neighbours_Å": {"Ga–S": 2.28, "Ag–S": 2.53, "Sr–S": 3.09}, "neighbours": {"Ag": "4 S at 2.53 Å [AgS₄, with angles of 93 and 154°]", "Sr": "8 S (4 at 3.09 and 4 at 3.21 Å) [SrS₈ triangular dodecahedron]", "Ga": "4 S at 2.28 Å [GaS₄ tetrahedron]", "S": "1 Ga at 2.28 Å, 2 Ag at 2.53 Å and 2 Sr at 3.09 and 3.21 Å"}, "shortest_distances_of_other_pairs_Å": {"Ag–Ag": 3.75, "Sr–Ga": 3.75, "Ag–Sr": 3.89, "Ag–Ga": 3.89}, "lowest_mixture_of_other_formulas": [{"formula": "SrGa2S4", "space_group": "Fddd", "share_of_atoms": 0.438, "formation_energy_eV_per_atom": -1.379, "structure_is_from": "the Materials Project"}, {"formula": "Ag2S", "space_group": "Cmcm", "share_of_atoms": 0.312, "formation_energy_eV_per_atom": -0.125, "structure_is_from": "the Materials Project"}, {"formula": "AgS2", "space_group": "Pa-3", "share_of_atoms": 0.125, "formation_energy_eV_per_atom": -0.08, "structure_is_by_analogy": true}, {"formula": "SrS", "space_group": "Fm-3m", "share_of_atoms": 0.125, "formation_energy_eV_per_atom": -2.464, "structure_is_from": "the Materials Project"}], "energy_above_that_mixture_meV_per_atom": 11}, "structure": {"cell": {"a": 6.815, "c": 7.496}, "sites": [["Ag", "4d", 0, 0.5, 0.25], ["Sr", "2a", 0, 0, 0], ["Ga", "2b", 0, 0, 0.5], ["S", "8i", 0.1952, 0.1952, 0.3274]], "relaxed_in": "r²SCAN", "before_relaxation": {"source": "a calculated one from the Alexandria database", "space_group": "I-42m", "cell": {"a": 6.859, "c": 7.566}, "sites": [["Ag", "4d", 0, 0.5, 0.25], ["Sr", "2a", 0, 0, 0], ["Ga", "2b", 0, 0, 0.5], ["S", "8i", 0.1949, 0.1949, 0.3261]]}}, "notes_on_the_results": {"notes": ["Through its 4 S, Ag shares edges with 4 Sr, and corners with 4 Ag (Ag–S–Ag 144°) and 4 Ga. Through its 8 S, Sr shares edges with 8 Ag and 2 Ga, and corners with 8 Sr and 4 Ga. Through its 4 S, Ga shares edges with 2 Sr, and corners with 8 Ag and 4 Sr.", "The formation energy is relative to fcc Ag, fcc Sr (ferromagnetic in r²SCAN, unlike the real metal; the moments lower that metal by about 8 meV per Sr atom), α-Ga and orthorhombic S₈.", "No lower state came from starting with parallel or opposed spins."]}, "run_times": {"relaxation_and_ground_state": ["The learned potential PET-MAD, first guess at the structure, which DFT may not use (8 atoms): 16 s on 4 vCPUs (AMD EPYC).", "r²SCAN single point, 10 runs: from 9 s (8 atoms, 192 k-points, light settings) to 26 s (16 atoms, 96 k-points, spin-polarised, light settings) on 4 vCPUs (AMD EPYC), summing to 2.5 min.", "r²SCAN single point, 2 runs (16 atoms, spin-polarised, light settings): 10 s (96 k-points) and 12 s (108 k-points) on 16 vCPUs (AMD EPYC).", "r²SCAN relaxation (8 atoms, 6×6×6 k-mesh, 5 steps): 17 s on 4 vCPUs (AMD EPYC).", "r²SCAN single point with band energies (8 atoms, 256 k-points, bands at 145 k-points): 10 s on 16 vCPUs (AMD EPYC).", "Together these used 21 vCPU-minutes."]}}